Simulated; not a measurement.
{"formula": "CaY(BO3)2", "space_group": "R-3", "property": "relaxed structure and formation energy", "method": {"name": "r²SCAN", "program": "dft", "known_error": "On oxides and halides in our tests, it missed measured formation enthalpies by 0.07 eV per atom and volumes by 1% on average. Its competing phases and elements may have used any of our builds. Put on one zero, their energies agreed within 0.13 meV per atom in nine of ten, but about one magnetic run in fifty ended in another state."}, "notes": ["A learned potential took the relaxation's first steps, and DFT finished it. No distortion of lower symmetry was looked for, except any that an order of spins or orbitals brings, so the crystal may be unstable against one.", "The hull is built from a list of measured and predicted phases of these elements, in the same method. Most of those were relaxed by a learned potential and then loosely by DFT, which in a few left the potential's cell as it was.", "In our tests the cohesive energies of 22 transition metals missed by 0.4 eV per atom on average, and a compound carries its elements' errors in proportion.", "The states at the Fermi level are averaged over about 0.1 eV.", "Our list of phases has no other structure of this formula, so none was compared.", "r²SCAN can give a metal moments that are too large, or that the real one lacks, and can choose the wrong order."], "caution": "Some of these results are doubtful; see the notes after them.", "structure": {"cell": {"a": 5.01, "c": 16.971}, "sites": [["Ca", "3a", 0, 0, 0], ["Y", "3b", 0, 0, 0.5], ["B", "6c", 0, 0, 0.2479], ["O", "18f", 0.0088, 0.2773, 0.2476]], "relaxed_in": "r²SCAN", "before_relaxation": {"source": "a calculated one from the Alexandria database", "space_group": "R-3", "cell": {"a": 5.056, "c": 17.199}, "sites": [["Ca", "3a", 0, 0, 0], ["Y", "3b", 0, 0, 0.5], ["B", "6c", 0, 0, 0.2477], ["O", "18f", 0.0096, 0.2773, 0.2475]]}}, "values": {"formation_energy_eV_per_atom": -2.942, "energy_above_hull_meV_per_atom": 128, "cohesive_energy_eV_per_atom": 6.5, "band_gap_eV": 0.0, "states_at_fermi_level_per_eV_per_atom": 0.49, "unenhanced_sommerfeld_coefficient_mJ_per_K2_per_mol_of_atoms": 1.14, "density_g_per_cm3": 3.33, "volume_Å3_per_atom": 12.3, "magnetic_order": "ferromagnetic", "kind_of_order_is_decided_in_this_method": false, "net_moment_μB_per_formula_unit": 1.0, "dimensions_of_bonding": 3, "is_polar": false, "nearest_neighbours_Å": {"B–O": 1.37, "Y–O": 2.27, "Ca–O": 2.37}, "neighbours": {"Ca": "6 O at 2.37 Å [CaO₆ octahedron, angles 86 to 94°]", "Y": "6 O at 2.27 Å [YO₆ octahedron]", "B": "3 O at 1.37 Å", "O": "1 B at 1.37 Å, 1 Y at 2.27 Å and 1 Ca at 2.37 Å"}, "lowest_mixture_of_other_formulas": [{"formula": "YBO3", "space_group": "Cmcm", "share_of_atoms": 0.5, "formation_energy_eV_per_atom": -3.377, "structure_is_from": "the Materials Project"}, {"formula": "Ca2B2O5", "space_group": "P2_12_12_1", "share_of_atoms": 0.45, "formation_energy_eV_per_atom": -3.066, "structure_is_from": "the Materials Project"}, {"formula": "O2", "space_group": "C2/m", "share_of_atoms": 0.05, "formation_energy_eV_per_atom": -0.028, "structure_is_from": "the Materials Project"}], "energy_above_that_mixture_meV_per_atom": 128}, "notes_on_the_results": {"notes": ["Through its 6 O, Ca shares corners with 6 Y and 6 B. Through its 6 O, Y shares corners with 6 Ca and 6 B. Through its 3 O, B shares corners with 3 Ca and 3 Y.", "The formation energy is relative to fcc Ca, hcp Y (ferromagnetic in r²SCAN, unlike the real metal; the moments lower that metal by about 40 meV per Y atom), α-rhombohedral B and O₂ molecules.", "The magnetic order is undecided, since a rougher run with opposed spins, which are slight within the atomic spheres, ended near or below parallel spins and wasn't followed up.", "The crystal's carriers and moments are those of holes in its anions' p bands. A functional without exact exchange spreads such holes too far, and so can a hybrid on the same symmetric structure. A real crystal would probably trap them, on single anions or in bonds between two, and not be a magnetic metal."]}, "run_times": {"relaxation_and_ground_state": ["The learned potential PET-MAD, first guess at the structure, which DFT may not use (10 atoms): 10 s on 4 vCPUs (AMD EPYC).", "r²SCAN single point, 6 runs (10 atoms): from 9 s (81 k-points, spin-polarised) to 22 s (700 k-points) on 4 vCPUs (Intel Xeon), summing to 92 s.", "r²SCAN single point, 5 runs (spin-polarised): from 4 s (20 atoms, 98 k-points, light settings) to 17 s (10 atoms, 700 k-points) on 16 vCPUs, summing to 38 s.", "r²SCAN relaxation (10 atoms, 320 k-points, spin-polarised, 5 steps): 6 s on 16 vCPUs (AMD EPYC).", "r²SCAN single point with band energies, 2 runs (10 atoms, 700 k-points, spin-polarised): 14 s (bands at 350 k-points) and 18 s (bands at 12 k-points) on 16 vCPUs.", "Together these used 27 vCPU-minutes."]}}